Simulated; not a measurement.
{"formula": "Na2Te", "space_group": "Fm-3m", "property": "relaxed structure and ground state", "method": {"name": "r²SCAN", "program": "ABINIT 10.8.3", "in_general": "The crystal is relaxed with density functional theory in ABINIT, a plane-wave PAW code, using r²SCAN, a meta-GGA functional, with spin. DFT starts from a learned potential's guess (PET-MAD or PET-OMat) where that lies near the starting structure, and from the starting structure too where the guess goes far. A few collinear magnetic orders are tried wherever a moment survives, and the relaxation keeps the starting symmetry unless such an order lowers it. All this is at 0 K, for perfectly ordered crystals, without zero-point energy, spin–orbit coupling, a Hubbard U or long-range dispersion forces. ABINIT's PAW files are the JTH set, which was made with PBE.", "caveats": ["Spin–orbit coupling, which is left out, may narrow this gap. In our tests on 257 tellurides, pooled over methods from PBE and r²SCAN to hybrids and G₀W₀, it took 0.2 eV off the gap in the median, and up to 0.6."]}, "structure": {"cell": {"a": 7.291}, "sites": [["Na", "8c", 0.25, 0.25, 0.25], ["Te", "4a", 0, 0, 0]], "relaxed_in": "r²SCAN", "starting_structure": "a measured one from the Crystallography Open Database", "before_relaxation": {"space_group": "Fm-3m", "cell": {"a": 7.331}, "sites": [["Na", "8c", 0.25, 0.25, 0.25], ["Te", "4a", 0, 0, 0]]}}, "values": {"volume_Å3_per_atom": 32.3, "density_g_per_cm3": 2.97, "formation_energy_eV_per_atom": -1.123, "band_gap_eV": 2.64, "least_direct_gap_eV": 2.64, "magnetic_order": "none"}, "measured": ["Measured at an unlisted temperature: a = 7.331 Å (Klemm et al., Zeitschrift für anorganische und allgemeine Chemie 241, 281, 1939; COD 1538741). Cells that old were often given in kX units, and so may be 0.2% too short. The relaxed volume is 1.6% smaller."], "notes_on_the_results": {"notes": ["Relaxed Na₂Te: space group Fm-3m, 3 atoms in the primitive cell, 32.30 Å³ per atom, 2.97 g/cm³", "Neighbours: Na has 4 Te at 3.16 Å [NaTe₄ tetrahedron]. Te has 8 Na at 3.16 Å [TeNa₈ cube]. The shortest Na–Na distance is 3.65 Å.", "Formation energy: −1.123 eV per atom, from bcc Na (space group Im-3m) and trigonal Te (space group P3_121).", "Magnetism: no moments survive from a start with parallel spins.", "Band gap (r²SCAN): 2.64 eV, direct, at Γ. Spin–orbit coupling, which is left out, may narrow this gap. In our tests on 257 tellurides, pooled over methods from PBE and r²SCAN to hybrids and G₀W₀, it took 0.2 eV off the gap in the median, and up to 0.6."]}, "run_times": {"this_calculation": ["The learned potential PET-MAD, first guess at the structure, which DFT may not use (3 atoms): 10 s on 4 vCPUs (AMD EPYC).", "ABINIT, r²SCAN single point, 2 runs (3 atoms): 35 s (6×6×6 k-mesh) and 40 s (4×4×4 k-mesh, spin-polarised, light settings) on 16 vCPUs (AMD EPYC).", "The learned potential PET-OMat, finite-difference Hessian to precondition DFT's relaxation (3 atoms): 12 s on 4 vCPUs (AMD EPYC).", "ABINIT, r²SCAN relaxation (3 atoms, 4×4×4 k-mesh, 3 steps): 72 s on 16 vCPUs (AMD EPYC).", "ABINIT, r²SCAN single point with band energies (3 atoms, 5×5×5 k-mesh, bands at 31 k-points): 42 s on 16 vCPUs (AMD EPYC).", "Together these used 52 vCPU-minutes."]}}